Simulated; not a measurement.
{"property": "binding of a point defect to a dislocation", "host": "GaAs", "host_structure": "zinc-blende", "dislocation": "30° Shockley partial", "burgers_vector": "1/6⟨112⟩, 2.31 Å long", "line": "⟨110⟩", "glide_plane": "{111}", "core": "Ga core", "form": "glide set, with its core atoms paired along the line", "defect": "interstitial Be", "series": ["Interstitials at the 30° Shockley partial (Ga core) in GaAs, by defect", "Interstitial Be at the dislocations of GaAs, by dislocation"], "definition": "The defect's energy in the perfect crystal less that at its best place found at the core, each over the same cell without it, so that a positive value means attraction. The defect is defined by the atoms added and removed, and may take any shape. The main value has the Fermi level at the middle of each method's own gap, and on each side the charge that HSE06 makes stable there, among those found. The cores' own bands keep their filling.", "cell": "A periodic cell of 576 atoms, 16.0 Å long along the line, has two straight dislocations of opposite sign, joined by a ribbon of intrinsic stacking fault. Each lies 19 Å from the nearest other, and the cell was strained to cancel its mean stress, except along the line. The two cores are chemically unlike, and can carry opposite charges, which shifts each one's electrostatic potential. One dislocation takes the defect.", "method": "Plane-wave PAW DFT in our DFT code, at 0 K, with no vibrations or spin–orbit coupling. Every run has a cutoff of 330 eV (the middle of its fade, and below the program's default for many elements), with our DFT code's larger frozen core for As, and Gaussian smearing of 0.01 eV. r²SCAN relaxed the structures, at its own lattice. The values in HSE06 and a dielectric-dependent r²SCAN hybrid (8.6% exact exchange, which is 1/ε∞ in r²SCAN) are single points on those. Each supercell's energy follows our DFT code's search for lower electronic states, magnetic ones included. The reference is a perfect supercell of 576 atoms with the same length along the line. Forces are under 0.02 eV/Å, at the k-point (¼, ¼, ¼). Charged cells have Kumagai and Oba's correction, with r²SCAN's static permittivity (a mean of 13.7), and the two cells are aligned by the potential at the atoms farthest from the cores. A charge counts only where our own test finds its carriers bound to the defect, and not spread through the cell or along a core. A carrier that only a hybrid's own relaxation would trap is missed.", "search": "At the core the learned potential PET-MAD made 96 relaxations, from unlike hollows and other places and from random leaps. At each charge of the main search another learned potential relaxed 76 starts. In 112 more in all, the interstitial had changed places with a near atom. DFT relaxed 25 structures: the lowest of those, and at other charges its own lowest. The perfect crystal was searched likewise, with 14 in DFT.", "known_errors": "This kind of calculation missed its small check against measurements. In Si, r²SCAN binds neutral O 44% and neutral B 90% more strongly than measured, and neutral Au 53% more weakly, though measurements average over sites. A weaker check of sites, mostly against images of nitride alloys, passed with 9 of 10: in eight cases in GaN, AlN and diamond (four from one experiment) r²SCAN puts the solute on the observed side of the core, as its size alone would, and in GaN it picks the dislocation that gathers more Al, but not the one that gathers more Mg. Binding energies in other hosts, and the charge levels, are unchecked. In 15 repeats, a cell with 1.8 times the atoms changed r²SCAN's binding by 0.025 eV (3%) on average, and by up to 0.08 eV (20%) for a charged dopant in GaAs. In 5, a longer line changed it by 0.016 eV (1%) on average. In 29 random cases, two searches from different seeds, one twice as wide and neither with exchanges of atoms, gave main values within 0.05 eV in 25. For a vacancy and an interstitial in SiC they differed by 0.6 and 0.7 eV (19 and 66%). In 6 cases the energy at some charge differed by over 0.1 eV, so the other charges and the levels are less sure. On 67 bindings in 14 semiconductors, r²SCAN in VASP differed by 0.024 eV (2%) on average, and at most by 0.18 eV (43%), for Cu in InP. That leaves out five in which VASP ended in another spin state, and those in which it gave no value. In 58 tests of r²SCAN, PBEsol and RPBE on small cells, these settings gave forces within 0.5% of those at 600 eV with the default cores.", "doubts": ["A charged defect's binding here includes the electrostatic potential of a charged line, which depends on the distance to the other core, and in a real crystal on its screening.", "Some of these results are doubtful; see the notes after them."], "charge": {"at_the_core": 2, "in_the_perfect_crystal": 2}, "binding_energy_eV": {"r²SCAN": 1.41, "HSE06": 1.43, "dielectric-dependent r²SCAN hybrid": 1.42}, "agreement": "All find attraction. They span 0.02 eV, or 1% of their mean size.", "by_charge": {"+2": {"r²SCAN at the core": "3 As at 2.19–2.20 Å, 0.0 μB", "r²SCAN in the perfect crystal": "4 As + 6 Ga at 2.41–2.94 Å, 0.0 μB", "binding_eV": {"r²SCAN": 1.41, "HSE06": 1.43}}, "+1": {"r²SCAN at the core": "3 As + 1 Ga at 2.23–2.52 Å, 1.0 μB, and metastable, as freeing carriers to a band gains 0.22 eV", "r²SCAN in the perfect crystal": "4 As + 6 Ga at 2.40–2.94 Å, 1.0 μB"}, "0": {"r²SCAN at the core": "4 As at 2.26–2.36 Å, 0.0 μB", "r²SCAN in the perfect crystal": "4 As + 1 Ga at 2.22–2.43 Å, 0.0 μB", "binding_eV": {"r²SCAN": 1.34, "HSE06": 1.47}}, "−2": {"r²SCAN at the core": "changes the other dislocation's bonds, probably by passing carriers to it", "r²SCAN in the perfect crystal": "not calculated"}}, "charge_levels": {"about": "Transitions between the charges that count, in eV above the perfect crystal's valence edge, so with no shallow, hydrogen-like ones. HSE06 has only the charges that r²SCAN makes stable in or near its gap, at the core or in the crystal. The core's are given only within the window in which the clean core stays neutral, as judged by the clean array's bands and by opening a bond to trap two carriers.", "r²SCAN": {"crystal's_gap": 0.96, "in_the_perfect_crystal": {"+2/0": 0.55}, "window": [0.18, 0.88], "at_the_core": {"+2/0": 0.58}, "binding_eV_with_the_Fermi_level_at_the_window's_ends": [1.41, 1.34]}, "HSE06": {"crystal's_gap": 1.36, "in_the_perfect_crystal": {"+2/0": 0.76}, "window": [0.42, 1.27], "at_the_core": {"+2/0": 0.75}, "binding_eV_with_the_Fermi_level_at_the_window's_ends": [1.43, 1.47]}}, "by_place": {"about": "r²SCAN's binding at each unlike place that it relaxed, with the charge +2 there and in the perfect crystal.", "columns": ["x from the core's middle (Å)", "y", "the clean site's volume (% over the crystal's)", "nearest atoms", "binding (eV)"], "rows": [[0.1, 0.8, 1.5, "3 As at 2.19–2.20 Å", 1.41], [0.1, 0.8, 1.2, "3 As + 1 Ga at 2.23–2.28 Å", 1.19], [-1.1, 3.9, -1.4, "4 As at 2.25–2.30 Å", 1.14], [0.4, -0.1, 3.1, "3 As + 1 Ga at 2.22–2.45 Å", 0.76], [-0.1, -1.2, 3.6, "3 As + 3 Ga at 2.28–2.70 Å", 0.6], [-1.5, 1.8, 0.9, "3 As + 2 Ga at 2.21–2.63 Å", 0.6], [0.2, 0.8, 1.5, "3 As + 1 Ga at 2.18–2.50 Å", 0.59]]}, "structures_in_r²SCAN": {"about": "Of the main states. Atoms are given in Å from the guest, with z along the line, and at the core y normal to {111}. The crystal's nearest neighbours are 2.45 Å apart. An interstitial's clean site is the six nearest atoms of the clean cell. A Löwdin charge depends on its basis, and suits only a comparison of the two places.", "clean_core": {"period_ang": 8.02, "in_8.02_ang_of_line": {"rings_of_3_4_5_or_7_atoms": {"5": 3}, "atoms_without_their_four_usual_neighbours": {"Ga bonded to 3 As and 1 Ga": 2}}, "shortest_and_longest_bonds_ang": {"Ga–As": [2.41, 2.56], "Ga–Ga": [2.48, 2.48]}, "least_and_greatest_bond_angle_deg": [88, 129]}, "at_the_core": {"ang_from_the_core's_middle": 0.8, "side": "the extra half-plane's (compressed)", "clean_site's_Voronoi_volume_percent_over_the_crystal's": 1.5, "electron's_potential_energy_at_the_clean_site_over_the_far_atoms'_eV": 0.39, "nearest_atoms": "3 As at 2.19–2.20 Å", "host_atoms_that_moved_over_0.3_bonds": 2, "Lowdin_charge_e": 1.34, "moment_added_to_the_cell_muB": 0.0, "charge_correction_eV": 0.22, "atoms": ["Be 0.00 0.00 0.00", "As 0.03 2.19 0.05", "As 1.90 -1.03 -0.42", "As -1.91 -1.01 0.40", "Ga 3.17 -0.24 1.59", "Ga -3.18 -0.24 -1.60", "Ga -1.13 3.09 -1.88", "Ga 2.28 3.08 -0.13", "Ga -1.16 3.10 1.99", "Ga -1.81 -3.47 0.71", "Ga 1.79 -3.49 -0.78", "Ga -3.29 -0.24 2.26", "Ga 3.29 -0.24 -2.28", "As 2.01 -1.08 3.61", "As -2.03 -1.07 -3.62", "Ga -0.06 -0.02 4.29", "Ga 0.06 -0.03 -4.30", "As -3.39 2.20 -1.77"]}, "in_the_perfect_crystal": {"nearest_atoms": "4 As + 6 Ga at 2.41–2.94 Å", "host_atoms_that_moved_over_0.3_bonds": 0, "Lowdin_charge_e": 1.48, "moment_added_to_the_cell_muB": 0.0, "charge_correction_eV": 0.22, "atoms": ["Be 0.00 0.00 0.00", "As -0.01 -2.41 0.00", "As 2.27 0.81 0.00", "As -1.14 0.81 -1.97", "As -1.14 0.81 1.97", "Ga 2.38 -1.69 0.00", "Ga -1.21 -1.68 -2.07", "Ga 1.19 1.70 -2.07", "Ga -1.21 -1.68 2.07", "Ga 1.19 1.70 2.07", "Ga -2.40 1.70 0.00"]}}, "notes_on_the_results": {"doubts": ["Atoms over two bonds from the defect moved by up to 3.5 Å, so the core has shifted or been rebuilt, and the value holds for one defect in each 16 Å of line."]}, "run_times": ["r²SCAN relaxation of the host alone in the dipole's cell, with a search for lower electronic states, in our DFT code (576 atoms): 48 s on one H200.", "a search of a defect's sites and shapes, with the learned potential PET-MAD, 2 runs (576 atoms): 349 to 545 s each on 16 vCPUs (AMD EPYC).", "r²SCAN relaxation of the defect in the dipole's cell, with a search for lower electronic states, in our DFT code, 25 runs (577 atoms): 49 to 314 s each on one H100.", "relaxations with a learned potential, and not DFT, 12 runs (577 atoms): 7 to 20 s each on one shared H100.", "r²SCAN relaxation of the host after the guest has left, in the dipole's cell, with a search for lower electronic states, in our DFT code, 3 runs (576 atoms): 52 to 84 s each on one H100.", "HSE06 single point of the defect in the dipole's cell, with a search for lower electronic states, in our DFT code, 2 runs (577 atoms): 100 to 102 s each on one H100.", "HSE06 single point of the host alone in the dipole's cell, with a search for lower electronic states, in our DFT code (576 atoms): 93 s on one H100.", "r²SCAN relaxation of carriers that the clean core traps, in the dipole's cell, with a search for lower electronic states, in our DFT code, 2 runs (576 atoms): 45 to 261 s each on one H200.", "HSE06 single point of carriers that the clean core traps, in the dipole's cell, with a search for lower electronic states, in our DFT code (576 atoms): 93 s on one H200.", "dielectric-dependent r²SCAN hybrid single point of the defect in the dipole's cell, with a search for lower electronic states, in our DFT code (577 atoms): 126 s on one H100.", "dielectric-dependent r²SCAN hybrid single point of the host alone in the dipole's cell, with a search for lower electronic states, in our DFT code (576 atoms): 113 s on one H200.", "r²SCAN relaxation of the host alone in the perfect supercell, with a search for lower electronic states, in our DFT code (576 atoms): 41 s on one H100.", "r²SCAN relaxation of the defect in the perfect supercell, with a search for lower electronic states, in our DFT code, 14 runs (577 atoms): 47 to 456 s each on one H100.", "HSE06 single point of the defect in the perfect supercell, with a search for lower electronic states, in our DFT code, 2 runs (577 atoms): 98 to 101 s each on one H100.", "HSE06 single point of the host alone in the perfect supercell, with a search for lower electronic states, in our DFT code (576 atoms): 87 s on one H200.", "dielectric-dependent r²SCAN hybrid single point of the defect in the perfect supercell, with a search for lower electronic states, in our DFT code (577 atoms): 127 s on one H100.", "dielectric-dependent r²SCAN hybrid single point of the host alone in the perfect supercell, with a search for lower electronic states, in our DFT code (576 atoms): 114 s on one H200."]}